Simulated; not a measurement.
{"formula": "Na2ThPa2Te6", "space_group": "C2/m", "property": "band gap", "method": {"name": "HSE06, without phonons or spin–orbit coupling", "program": "dft", "known_error": "In our tests HSE06 left no gap in two magnets that are measured to have one of about 1 eV or more."}, "notes": ["The calculation keeps the crystal's symmetry, so it could miss a gap that needs orbitals or charges to order, or atoms to pair.", "The remaining notes are on the crystal's structure and ground state.", "Few compounds of Pa have been made, so a missing competing phase is likelier than usual.", "A partly filled 5f shell has several states in r²SCAN, and a calculation can end in one that is up to 0.1 eV per atom above the lowest, with another gap and another ranking of the magnetic orders. In our tests, r²SCAN's volumes for metals with moments on uranium, plutonium or americium ran from 6% too small to 15% too large.", "The ground state's moments on protactinium are the spins alone, without the orbital moments that spin–orbit coupling brings. The real moments on protactinium, and their order, may be quite different, and in many such metals they vanish.", "DFT can miss strong correlation in the 5f bands of protactinium, so the real states at the Fermi level may be quite different.", "r²SCAN+rVV10 can give a metal moments that are too large, or that the real one lacks, and can choose the wrong order."], "caution": "Some of these results are doubtful; see the notes after them.", "values": {"band_gap_eV": 0.0}, "structure": {"cell": {"a": 7.674, "b": 13.046, "c": 7.929, "beta": 107.98}, "sites": [["Na", "4g", 0, 0.1658, 0], ["Th", "2c", 0, 0, 0.5], ["Pa", "4h", 0, 0.3345, 0.5], ["Te", "4i", 0.2558, 0, 0.2533], ["Te", "8j", 0.2511, 0.1665, 0.7452]], "relaxed_in": "r²SCAN+rVV10", "starting_structure": "a calculated one from the Alexandria database"}, "ground_state": {"method": "r²SCAN+rVV10", "program": "dft", "energy_above_hull_meV_per_atom": 62, "band_gap_eV": 0.0, "band_gap_with_spin_orbit_eV": 0.0, "magnetic_order": "antiferromagnetic"}, "notes_on_the_results": {"notes": ["HSE06's state is the lower of two that were found with the d or f orbitals filled differently, by 14 meV per atom.", "The remaining notes are on the crystal's structure and ground state.", "Spin–orbit coupling takes the ground state's density of states at the Fermi level from 0.60 to 0.77 per eV per atom. So large a change may come from a sharp peak, and is then unreliable."]}, "run_times": {"this_property": ["HSE06 single point with band energies, 3 runs (22 atoms, 18 k-points, bands at 8 k-points, spin-polarised): 47 to 83 min each on 32 vCPUs (Intel Xeon), summing to 3.5 h.", "PBEsol+U single point, 3 runs (22 atoms, 4 k-points, spin-polarised): 29 s to 1.8 min each on 4 vCPUs (Intel Xeon), summing to 3.2 min.", "PBEsol+U search for the lowest filling of the orbitals (22 atoms, 4 k-points, spin-polarised, light settings): 16 min on 4 vCPUs (Intel Xeon).", "HSE06 single point with band energies, with its SCF unconverged, 2 runs (22 atoms, 18 k-points, bands at 8 k-points, spin-polarised): 8.6 to 21 min each on 32 vCPUs (Intel Xeon).", "Together these used 128 vCPU-hours."]}}